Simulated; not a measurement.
{"formula": "Li2PtH6", "space_group": "Fm-3m", "property": "point defect", "of": {"defect": "interstitial H"}, "method": {"name": "HSE06 supercell at one k-point, with the atoms held where r²SCAN left them after a search in PBEsol, and corrected for its size", "program": "VASP 6.6.1, with our DFT code for the band gap and the permittivities, and pydefect 0.10.1 for the correction"}, "notes": ["Charges from +1 to −1 were calculated, in a supercell of 72 atoms whose images lie 9.5 Å apart. There, at one mean-value k-point, away from Γ, VASP relaxed eleven defect structures with PBEsol, and then, with r²SCAN, the best at each charge that the defect held. A relaxation stops, often at its first step in the second functional, once it is predicted to gain under 4 meV more in the first or 8 meV in the second, and that gain is counted. One that runs out of steps may have up to 50 meV left. The size correction (after Kumagai and Oba) uses a static permittivity of 12.3.", "Only its likeliest places were calculated, so a lower one may have been missed. Only the nearest neighbours are listed, so longer bonds may be left out.", "In such a compound of Pt, HSE06's gap may be too wide as well as too narrow, and the levels' depths err with it.", "The remaining notes are on the crystal's structure and ground state.", "The gap in r²SCAN is typically 20 to 30% too narrow, by our tests."], "structure": {"cell": {"a": 6.692}, "sites": [["Li", "8c", 0.25, 0.25, 0.25], ["Pt", "4a", 0, 0, 0], ["H", "24e", 0.2436, 0, 0]], "relaxed_in": "r²SCAN", "starting_structure": "a calculated one from the Materials Project"}, "values": {"host_band_gap_eV": 3.9, "stable_charges": [1, -1], "further_charges_may_be_stable": true, "transition_levels": [{"charges": "+1/-1", "above_valence_band_eV": 3.19, "below_conduction_band_eV": 0.7}]}, "ground_state": {"method": "r²SCAN", "program": "our DFT code", "energy_above_hull_meV_per_atom": 0, "magnetic_order": "none"}, "notes_on_the_results": {"notes": ["VASP then ran HSE06 on three of the defect's structures and on the perfect cell, with the atoms held. Those are the states that were stable in r²SCAN or might become so, and the hybrid hasn't tested any other charge. The valence-band top is the perfect cell's highest level, moved by r²SCAN's step from its k-point to the true top, and the gap of 3.9 eV is HSE06's by our DFT code. These values leave out spin–orbit coupling, which narrows the ground state's gap by 0.06 eV.", "As the Fermi level rises through the gap, the defect's charge goes from +1 to −1. (+1/−1) lies 3.19 eV above the valence-band top and 0.70 eV below the conduction-band bottom. It takes more than one electron at once, but there the charge 0 lies 0.03 eV higher, so near that a negative U isn't shown.", "Counting from the valence-band top, the study from r²SCAN's energies, in the same gap, has (+1/0) at 2.58 eV; (0/−1) unsettled at 3.67 eV. That study's energy at a charge of 0 isn't plain r²SCAN's, whose self-interaction tends to spread a carrier. The trapped electron's energy is taken from its orbital, as calculated in the same structure without that carrier.", "At a charge of −1, it has 2 H at 1.20 Å. At a charge of +1, it has 1 H at 0.97 Å.", "With self-interaction taken out, the study in r²SCAN traps an electron 1.32 eV from the conduction-band bottom, at a charge of 0. Methods can differ by half an eV or more on such a carrier, even on one structure."], "on_the_method": {"known_error": "This sort of defect wasn't checked systematically, but donors' levels deeper than 0.1 eV were 0.3 eV from measured ones on average, and anion vacancies' 0.5 eV."}}, "run_times": {"this_property": ["Our DFT code, HSE06 single point with band energies (9 atoms, 4×4×4 k-mesh, bands at 2 k-points): 4 s on 16 vCPUs (Intel Xeon).", "Our DFT code, r²SCAN single point with band energies (9 atoms, 6×6×6 k-mesh, bands at 4 k-points): 3 s on 4 vCPUs (AMD EPYC).", "Our DFT code, r²SCAN DFPT Γ-point phonons, permittivity and Born charges with their ground state (9 atoms, 5×5×5 k-mesh, 6×6×6 k-mesh for the field's response in a reduced basis, 10×10×10 k-mesh for the sum of the electric susceptibility): 71 s on 4 vCPUs (Intel Xeon).", "pydefect, finite-size charge corrections, 16 runs: 2 to 3 s each on 4 vCPUs, summing to 34 s.", "Its runs, timed or not, include those on the perfect crystal, and the semilocal search for the defect's structures."]}}